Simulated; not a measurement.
{"property": "migration barrier of a dopant or an impurity", "host": "HfZrO4", "host_structure": "ordered ferroelectric", "guest": "P", "defect": "interstitial P", "charge": -1, "unpaired_electrons": 0, "choice_of_charge": "A rough first look in r²SCAN tried the charges +5, +3, +1 and −1. This one was taken as the lowest of those over part of the gap. It needn't be the stable one at a given Fermi level.", "definition": "The highest point of the lowest path that was found on which the guest can travel without end in at least one direction, counted from the defect's lowest form (a form is a relaxed local minimum), at a fixed charge and spin. As for diffusion in equilibrium, the path needn't pass through that form, though a guest that starts there has to get out of it first. The guest may take a host atom's site while that atom stays beside it (within 3.3 Å for the lowest form, unless the path has a lower one, and about 4.7 Å on the way, or 0.3 Å more in the larger cell). It leaves out the energy to form the defect, and any trapping at others.", "method": "Plane-wave PAW DFT in our DFT code, on the host's r²SCAN lattice, with the supercell fixed and all atoms free. Forms were relaxed from many starts and joined by climbing-image elastic bands, in r²SCAN at 420 eV, in 96 sites with one mean-value k-point. The search then went on from its low forms and hops in 240 sites with the Γ point. In all it took 218 relaxations and 207 bands in r²SCAN. r²SCAN's barrier is from single points on the deciding structures, at 520 eV with one mean-value k-point. HSE06's adds to each of those the change from r²SCAN to HSE06 in the 96-site cell, where both relaxed the forms and the bands. HSE06 had no search of its own. The barrier has no spin polarisation. Single points at 420 eV, with the searches' k-points, then tested the lowest form and the highest saddle against r²SCAN's triplet and, if that lay under 2.5 eV above, against a start with opposite spins. Warnings about magnetism can come from those. A charged cell has a uniform background, and no correction, which would nearly cancel in a barrier. There is no zero-point, thermal, spin–orbit or added dispersion term.", "known_errors": "Against measured barriers of interstitials, r²SCAN missed 13 in covalent semiconductors, mostly silicon, by 0.11 eV on average (at worst 0.75 too low); 5 of H, Li and He in TiO₂, SnO₂ and In₂O₃ by 0.42 eV on average (at worst 1.15 too low); and 10 loosely measured ones, most in nitrides, by 0.43 eV on average (at worst 1.15 too low). HSE06 did about as well. None was of a halogen or in HfO₂, ZrO₂ or Al₂O₃, and a measured barrier can include trapping or be along a harder direction. The search can miss a lower form or path. A second one, with other random starts and twice the effort, moved 3 of 97 barriers by over 0.1 eV. VASP, on the same structures, came within 0.02 eV of 18 r²SCAN barriers of closed-shell defects in hosts with a gap, on average, and 0.11 at worst.", "migration_barrier_eV": {"r2SCAN": 0.61, "HSE06": 0.61}, "r2SCAN_barrier_is_for_travel": "along [0 0 1]", "directions": {"about": "These are r²SCAN's as relaxed, and those by extent count from form A. Directions and planes are in the conventional cell, and stand for their equivalents, which together may span more dimensions than one path does. All but the lowest had a lighter search, and so are upper bounds.", "r2SCAN_barriers_by_extent_of_travel_eV": {"along [0 0 1]": 0.62, "within the (0 1 0) plane": 1.29, "in all three dimensions": 1.83}, "if_it_never_rests_on_a_host_site": {"r2SCAN_barrier_eV": 0.64, "from_a_form_whose_r2SCAN_energy_is_eV": 0.07, "which_is": "P 0.6 Å from a site of O, with a displaced O atom 1.7 Å from it. Nearest to the guest are 1 O at 1.71 Å."}}, "path": {"about": "Structures and energies here are r²SCAN's as relaxed, before the final single points, and energies count from form A. A letter stands for all of a form's copies by symmetry, and a hop may be taken either way. Up to five of the lowest forms are listed, with those on the path. Other atoms than those named may lie well off their sites.", "forms": {"A": {"r2SCAN_energy_eV": 0.0, "is": "P on a site of O, with a displaced O atom 1.7 Å from it. Nearest to the guest are 1 O at 1.66 Å."}, "B": {"r2SCAN_energy_eV": 0.04, "is": "P 0.4 Å from a site of O, with a displaced O atom 1.6 Å from it. Nearest to the guest are 1 O at 1.65 Å."}, "C": {"r2SCAN_energy_eV": 0.07, "is": "P 0.6 Å from a site of O, with a displaced O atom 1.7 Å from it. Nearest to the guest are 1 O at 1.71 Å."}, "D": {"r2SCAN_energy_eV": 0.08, "is": "P between the sites. Nearest to the guest are 1 O at 1.71 Å."}, "E": {"r2SCAN_energy_eV": 0.09, "is": "P 0.9 Å from a site of O, with a displaced O atom 1.7 Å from it. Nearest to the guest are 1 O at 1.70 Å."}, "F": {"r2SCAN_energy_eV": 0.15, "is": "P 0.8 Å from a site of O, with a displaced O atom 1.7 Å from it. Nearest to the guest are 1 O at 1.69 Å."}, "G": {"r2SCAN_energy_eV": 0.3, "is": "P between the sites. Nearest to the guest are 1 O at 1.71 Å."}, "H": {"r2SCAN_energy_eV": 0.47, "is": "P 0.6 Å from a site of O, with a displaced O atom 1.7 Å from it. Nearest to the guest are 1 O at 1.70 Å."}, "I": {"r2SCAN_energy_eV": 0.54, "is": "P 0.8 Å from a site of O, with a displaced O atom 1.7 Å from it. Nearest to the guest are 1 O at 1.67 Å."}}, "hops": [{"hop": 1, "between": ["F", "A"], "largest_moves": "O by 1.3 Å and P by 1.0 Å", "r2SCAN_energies_along_it_eV": [0.15, 0.28, 0.42, 0.3, 0.22, 0.0]}, {"hop": 2, "between": ["F", "I"], "largest_moves": "P by 1.7 Å", "r2SCAN_energies_along_it_eV": [0.15, 0.28, 0.58, 0.62, 0.57, 0.54], "is_the_highest": true}, {"hop": 3, "between": ["H", "I"], "largest_moves": "P by 0.5 Å and O by 0.5 Å", "r2SCAN_energies_along_it_eV": [0.47, 0.57, 0.59, 0.56, 0.54]}, {"hop": 4, "between": ["H", "G"], "largest_moves": "P by 1.0 Å, O by 0.9 Å and O by 0.8 Å", "r2SCAN_energies_along_it_eV": [0.47, 0.6, 0.52, 0.43, 0.3]}, {"hop": 5, "between": ["G", "F"], "largest_moves": "P by 1.2 Å", "r2SCAN_energies_along_it_eV": [0.3, 0.37, 0.58, 0.25, 0.15]}], "a_sequence_of_hops_that_repeats": [1, 2, 3, 4, 5, 1], "at_the_highest_saddle": "Nearest to the guest are 1 O at 1.71 Å."}, "r2SCAN_as_relaxed_by_sites_in_the_supercell_eV": {"96": 0.75, "240": 0.61, "96, for the larger cell's form and saddle": 0.75}, "structures": {"about": "The cells are the host's r²SCAN ones. The atoms are those within 4.5 Å of the guest, in Å from it, as r²SCAN relaxed them. The saddle needn't lie beside the lowest form.", "space_group": "Pc (7)", "conventional_cell_ang": [[5.079, 0.0, 0.0], [0.0, 5.051, 0.0], [-0.016, 0.0, 5.266]], "supercell_ang": [[10.173, -10.103, -5.266], [-10.173, -10.103, 5.266], [-5.046, -10.103, -10.531]], "lowest_form": ["P 0.00 0.00 0.00", "O 1.22 -0.07 -1.12", "Zr 0.47 2.12 -0.86", "Zr 0.56 -1.15 2.10", "Hf -2.20 -1.09 -0.48", "O -0.79 -2.44 0.88", "O -0.78 -2.00 -1.77", "O -0.30 0.88 -2.66", "O -0.25 0.64 2.73", "O 2.58 -0.06 1.38", "O -0.80 2.76 0.83", "O -2.72 -0.01 1.28", "O 1.79 -2.41 0.70", "O -2.83 0.64 -1.37", "Hf 3.13 -0.89 -0.43", "O 1.81 2.72 0.60", "Zr 0.57 -0.90 -3.25", "Hf -2.03 1.68 2.20", "Zr 0.55 -3.35 -0.72", "O 1.81 -2.17 -2.06", "O 3.40 1.00 -1.17", "O -0.83 3.27 -1.93", "Hf -2.07 1.71 -3.08", "Hf 3.09 1.69 2.20", "O 1.87 3.06 -2.09", "O -0.75 -2.07 3.54", "O -3.34 -2.44 0.66", "O -3.30 2.67 0.63", "O 1.87 -2.06 3.35", "O -3.31 -2.05 -2.05"], "highest_saddle": ["P 0.00 0.00 0.00", "O -1.61 0.27 0.53", "O 2.06 -0.43 -0.87", "Hf -0.37 -1.62 -1.61", "Hf -0.20 1.76 1.52", "Zr 2.20 -1.18 1.03", "O -1.32 0.18 -2.37", "O 1.82 0.69 1.91", "O 1.01 2.71 0.09", "O 0.90 -2.78 -0.21", "O -1.67 -2.51 -0.27", "O -1.56 2.64 -0.25", "Zr 2.23 1.47 -1.54", "O -0.95 0.57 3.13", "Zr -3.02 -1.20 1.03", "O 0.90 -2.18 2.58", "Zr -2.82 1.41 -1.52", "O -1.62 -2.12 2.36", "O 1.45 0.45 -3.34", "Hf -0.35 -3.51 1.33", "O 1.00 -2.30 -2.84", "O -3.77 -0.21 -0.73", "O 0.92 2.82 -2.61", "Hf -0.28 3.91 -1.25", "Hf -0.33 1.45 -3.87", "O 0.97 2.98 2.73", "Hf -0.35 -1.18 3.98", "O -1.66 -2.39 -3.04", "O -1.62 2.98 2.49", "O -3.73 0.44 1.99", "O 4.21 -0.27 0.58", "O -1.57 2.78 -2.84", "O 3.51 2.47 -0.19", "O 3.48 -2.64 -0.15"]}, "warnings_in_any_run_including_those_set_aside": {"cutoff_below_recommended": "The cutoff of 420 eV is below the recommended 500 eV.", "changed_orbitals": "An atom's p, d or f electrons moved to other orbitals or atoms between two SCF runs.", "neb_end_point": "The last end point is at least 0.269 eV higher than another geometry on the same side of the energy maximum, so the barrier from this end point is underestimated.", "neb_electronic_states": "The barrier may be based on energies from two different electronic states."}, "run_times": ["a first look at one charge, with several r²SCAN relaxations side by side, in our DFT code (97 atoms): 662 s on 16 vCPUs (AMD EPYC).", "a stretch of the search, which is many r²SCAN relaxations and elastic bands, in our DFT code, 7 runs (97 to 241 atoms): 3,959 to 6,872 s each on 16 vCPUs (AMD EPYC).", "r²SCAN single point, in our DFT code, 2 runs (97 atoms): 25 to 40 s each on 16 vCPUs (AMD EPYC).", "r²SCAN single point, at the higher cutoff and on the finer mesh, in our DFT code, 8 runs (241 atoms): 94 to 120 s each on 16 vCPUs (AMD EPYC).", "relaxations in r²SCAN and then in HSE06, in our DFT code, 3 runs (97 atoms): 135 to 305 s each on 16 vCPUs (AMD EPYC, Intel Xeon).", "elastic bands in r²SCAN and then in HSE06, with their ends' relaxations, in our DFT code, 5 runs (97 atoms): 672 to 1,141 s each on 16 vCPUs (AMD EPYC).", "HSE06 single point, in our DFT code (97 atoms): 78 s on 16 vCPUs (AMD EPYC).", "r²SCAN single points that test a closed shell against spin-polarised states, in our DFT code, 3 runs (97 to 241 atoms): 73 to 252 s each on 16 vCPUs (AMD EPYC)."]}